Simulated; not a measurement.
{"formula": "V2P5", "space_group": "Pnma", "property": "band gap", "method": {"name": "HSE06, without phonons or spin–orbit coupling", "program": "dft", "known_error": "In our tests HSE06 closed several narrow gaps, of up to 0.3 eV, and an optical one of 0.75 eV. A zero can also be false where the real crystal has a lower symmetry."}, "notes": ["The run keeps the crystal's symmetry, so it could miss a gap that needs orbitals or charges to order."], "caution": "The crystal's structure or ground state is in some doubt; see the notes after the results.", "values": {"band_gap_eV": 0.0, "sizes_of_the_largest_moments_within_atomic_spheres_μB": {"V": 0.7}}, "structure": {"cell": {"a": 15.947, "b": 3.221, "c": 7.604}, "sites": [["V", "4c", 0.0952, 0.25, 0.1638], ["V", "4c", 0.2727, 0.25, 0.1756], ["P", "4c", 0.0198, 0.25, 0.8839], ["P", "4c", 0.0419, 0.25, 0.4546], ["P", "4c", 0.1202, 0.25, 0.6848], ["P", "4c", 0.3111, 0.25, 0.8476], ["P", "4c", 0.3126, 0.25, 0.4991]], "relaxed_in": "r²SCAN", "starting_structure": "a guess, made by putting other elements into another crystal's structure, and relaxing or resizing it with learned potentials"}, "ground_state": {"method": "r²SCAN", "program": "dft", "energy_above_hull_meV_per_atom": 63, "band_gap_eV": 0.0, "magnetic_order": "antiferromagnetic", "kind_of_order_is_decided_in_this_method": false}, "notes_on_the_results": {"notes": ["The remaining notes are on the crystal's structure and ground state.", "The magnetic order is undecided, since the lowest states are too close to rank with confidence. DFT often gives a metal weak moments that the real one lacks, so this one's may not be real."]}, "run_times": {"this_property": ["HSE06 single point with band energies (28 atoms, 42 k-points, bands at 12 k-points, spin-polarised): 3.0 min on 16 vCPUs (AMD EPYC).", "HSE06 single point (28 atoms, 42 k-points, spin-polarised): 2.1 min on 16 vCPUs (AMD EPYC).", "Together these used 81 vCPU-minutes."]}}